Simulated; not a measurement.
{"formula": "Tm6Co2Ga", "space_group": "Immm", "property": "magnetic moments under pressure", "method": {"name": "r²SCAN, from cells of slightly less and more volume with the shape and atoms relaxed, at 0 K", "program": "our DFT code", "known_error": "In our tests of r²SCAN on three strongly magnetic metals, the net moment's fall with pressure was within 12% of the measured one in two of them, but three times too small in YFe₂, and in 29 crystals whose d ln m/d ln V was 1 or more, another meta-GGA found no magnetic order in half, and typically differed by a factor of two in the rest; none of those tests used our PAW files with 4f in the core."}, "notes": ["The remaining notes are on the crystal's structure and ground state.", "Tm is calculated as trivalent, with its 4f electrons held in the core, so their moment and levels are left out. Its PAW file is pslibrary's, regenerated with an added f projector that was set by agreement with VASP.", "r²SCAN puts the magnetic metals Cr, Fe and Co too low in energy beside many of their compounds, so one that has been made can seem unstable, most of all where that element is among its competing phases."], "caution": "The crystal's structure or ground state is in some doubt; see the notes after the results.", "structure": {"cell": {"a": 9.055, "b": 9.369, "c": 9.61}, "sites": [["Tm", "8l", 0, 0.3025, 0.2389], ["Tm", "8m", 0.1886, 0, 0.1726], ["Tm", "8n", 0.2803, 0.3196, 0], ["Co", "4g", 0, 0.1609, 0], ["Co", "4i", 0, 0, 0.3855], ["Ga", "2b", 0, 0.5, 0.5], ["Ga", "2d", 0.5, 0, 0.5]], "relaxed_in": "r²SCAN", "starting_structure": "a calculated one from the Materials Project"}, "values": {"log_moment_slope_with_log_volume": 9.82, "hydrostatic_bulk_modulus_GPa": 62.8}, "ground_state": {"method": "r²SCAN", "program": "our DFT code", "energy_above_hull_meV_per_atom": 10, "magnetic_order_without_4f_moments": "antiferromagnetic"}, "notes_on_the_results": {"notes": ["With 2% less and more volume (steps of 0.02 in ln V), and the shape and atoms relaxed, in the same magnetic order, the pressure changes by +1.31 and −1.20 GPa, which is a bulk modulus of 62.8 GPa. Each 1% of volume changes a by 0.30%, b by 0.37% and c by 0.33%.", "The integral of the spin density's size, which is 0.29 μB per atom, changes by −20.32% when squeezed and by +18.94% when stretched, so d ln m/d ln V is 9.82.", "The remaining notes are on the crystal's structure and ground state.", "DFT often gives a metal weak moments, outside its 4f shells, that the real one lacks, so this one's may not be real."]}, "run_times": {"this_property": ["Our DFT code, r²SCAN relaxation in a fixed cell, 10 runs (36 atoms, 108 k-points, spin-polarised): from 2.9 min (3 steps) to 6.6 min (5 steps) on 16 vCPUs (AMD EPYC), summing to 42 min."]}}